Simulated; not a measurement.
{"formula": "Ba3Sn2MoO9", "space_group": "C2/m", "property": "orbital make-up of the electronic states", "method": {"name": "r²SCAN+U (U = 2.7 eV on Mo), with Löwdin's projections of the states", "program": "our DFT code", "known_error": "In our tests on eleven compounds of Cr to Ni, VASP's U, which acts on other orbitals than our DFT code's, gave the d states 1 to 9 points more of the valence edge, in one made the lowest empty state another band's, and moved the d states' centre up by up to 0.4 eV and the anion's p down by up to 0.6 in the five where those were compared, while another choice of orbitals often changes a share by 10 to 60% of itself."}, "notes": ["Our DFT code projects the states on free atoms' orbitals, made orthogonal by Löwdin's method, and our own script averages over energy, so counts and shares are approximate.", "A shell's centre is the mean energy of the middle 80% of its filled states, over all its element's atoms, and its marks are the means around their 10% and 90% points. Its count includes its share of the bonds, so a formally empty shell has one too.", "What a shell has below the lowest energy that is counted, as in the 2s bands of N, O and F, is left out, so its count can be short.", "Energies are from the valence-band top, and states are counted down to −12 eV, or −17 for Ba 5p and Sn 5s. A shell may have gaps between its marks, so its centre is a mean and needn't be a level. Weight in a distant band can pull a mark far out, and the centre too.", "The U lowers the filled states of the shell that it acts on and raises the empty ones, so these figures depend on its size.", "The shares of the highest filled and the lowest empty state are means over any states that are degenerate with them. Those within 0.3 eV can differ, since a flatter band nearby can outweigh that state.", "The rest of the states lies in shells that aren't named, such as most elements' outer s, or in no orbital, as between the atoms. Most metals' empty p shells aren't projected on, so their neighbours' counts and shares take in part of that weight.", "The empty d shell of Ba is projected on for the shares, and not for the counts.", "The d shell of Ba is wide enough to take in part of the neighbours' states, so its weight in the filled states can be too high.", "These states are calculated without spin–orbit coupling, which would split Ba 5p and Sn 5p.", "The remaining notes are on the crystal's structure and ground state.", "The gap in r²SCAN+U may be too narrow, but a U on Mo or W can also open a gap in a crystal that is really a metal.", "r²SCAN+U can choose the wrong magnetic order, or give one to a crystal that really has none.", "With a U, an order of the d orbitals can distort a crystal far more than it really does."], "caution": "The crystal's structure or ground state is in some doubt; see the notes after the results.", "structure": {"cell": {"a": 10.138, "b": 5.801, "c": 7.14, "beta": 90.74}, "sites": [["Ba", "2a", 0, 0, 0], ["Ba", "4i", 0.332, 0, 0.6652], ["Sn", "4i", 0.3338, 0, 0.1672], ["Mo", "2c", 0, 0, 0.5], ["O", "2b", 0, 0.5, 0], ["O", "4e", 0.25, 0.25, 0], ["O", "4i", 0.1718, 0, 0.3349], ["O", "8j", 0.0793, 0.2471, 0.6663]], "relaxed_in": "r²SCAN+U (U = 2.7 eV on Mo)", "starting_structure": "a calculated one from the Alexandria database"}, "values": {"filled_shells": {"Ba 5p": {"electrons_per_atom": 5.9, "centre_eV": -11.72, "lower_mark_eV": -12.0, "upper_mark_eV": -10.5}, "Sn 5s": {"electrons_per_atom": 0.6, "centre_eV": -8.06, "lower_mark_eV": -9.0, "upper_mark_eV": -6.2}, "Sn 5p": {"electrons_per_atom": 0.9, "centre_eV": -5.36, "lower_mark_eV": -7.9, "upper_mark_eV": -3.2}, "Mo 4d": {"electrons_per_atom": 3.8, "centre_eV": -3.79, "lower_mark_eV": -6.2, "upper_mark_eV": -0.1}, "O 2p": {"electrons_per_atom": 5.2, "centre_eV": -3.26, "lower_mark_eV": -6.2, "upper_mark_eV": -1.9}}, "shares_within_0.3_eV_of_the_valence_band_top_percent": {"Mo 4d": 47, "O 2p": 46, "Ba 5d": 4, "Sn 5p": 1, "the rest": 3}, "shares_within_0.3_eV_of_the_conduction_band_bottom_percent": {"Mo 4d": 69, "O 2p": 23, "Ba 5d": 4, "Sn 5p": 1, "the rest": 3}, "shares_of_the_highest_filled_state_percent": {"O 2p": 51, "Mo 4d": 45, "Ba 5d": 1, "the rest": 3}, "shares_of_the_lowest_empty_state_percent": {"Mo 4d": 68, "O 2p": 19, "Ba 5d": 5, "Sn 5p": 2, "Sn 5s": 1, "the rest": 4}}, "ground_state": {"method": "r²SCAN+U", "program": "our DFT code", "energy_above_hull_meV_per_atom": 17, "magnetic_order": "antiferromagnetic"}, "notes_on_the_results": {"notes": ["The highest energy at which Ba 5p holds most of the states is −11.43 eV, and the next band begins 2.05 eV above that.", "The remaining notes are on the crystal's structure and ground state.", "The crystal's relaxation began in space group P-3m1 with 15 atoms in the primitive cell, and didn't keep that symmetry.", "The electrons with a U may settle in several states, and this is the lowest that a search found in this cell."]}, "run_times": {"this_property": ["Our DFT code, r²SCAN+U single point with density of states, 2 runs (30 atoms, 60 k-points, 480-point k-mesh for the density of states, spin-polarised): 3.5 to 5.0 min each on 16 vCPUs (AMD EPYC).", "Of these, the runs added for the analysis of the shells (methods run: r²SCAN+U) used 57 vCPU-minutes.", "Of these, the runs added for the analysis of the band edges (methods run: r²SCAN+U) used 81 vCPU-minutes.", "A calculation may also rest on runs that weren't added for it."]}}